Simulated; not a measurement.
{"material": "an amorphous solid of 25.7% As, 4.3% Ge, 11.4% Pb, 58.6% Se by atoms", "nominal_atomic_percent": {"As": 25.71, "Ge": 4.29, "Pb": 11.43, "Se": 58.57}, "how_its_cells_were_made": "The learned potential PET-MAD-S 1.6 cooled 6 melts of about 101 atoms (starting temperature 1100 to 1300 K) at 9 to 9.9 K/ps, under 1 GPa and with its pressure corrected to DFT's, to 45% of their starting temperature, and then to 300 K in a few ps. VASP, in r²SCAN+rVV10 without spin, then relaxed each glass's atoms and volume at 0 K. The melts were cooled under a load, which was chosen to bring six trial glasses near their measured densities. So fast a quench leaves more disorder than a real glass has, and the composition may really crystallise or unmix.", "cell": "Number 6 of 6. One cell's values scatter about the glass's.", "atoms_in_the_cell": {"As": 26, "Ge": 5, "Pb": 11, "Se": 59}, "structure": {"method": "A learned potential's quench, last relaxed in r²SCAN+rVV10 by our DFT code.", "cubic_cell_side_angstrom": 14.319, "positions_angstrom": {"As": [[11.93, 14.13, 2.32], [4.73, 1.88, 13.9], [0.91, 12.33, 7.69], [2.87, 9.39, 8.72], [0.12, 2.26, 11.9], [11.54, 13.88, 11.52], [4.41, 1.39, 3.48], [10.15, 11.01, 2.08], [2.91, 13.19, 0.2], [0.69, 5.97, 9.57], [9.51, 5.61, 8.96], [4.38, 6.69, 4.64], [6.18, 11.47, 10.52], [12.97, 3.16, 1.07], [7.29, 8.61, 8.78], [10.5, 12.15, 8.21], [9.31, 4.03, 1.92], [5.87, 5.23, 7.57], [2.61, 2.64, 0.55], [7.01, 1.8, 3.53], [1.91, 3.25, 6.67], [8.58, 7.75, 1.52], [12.96, 9.19, 8.12], [1.31, 7.04, 0.24], [2.53, 10.01, 13.15], [9.34, 14.12, 10.29]], "Ge": [[7.6, 12.06, 3.99], [7.14, 2.1, 10.72], [9.89, 0.67, 5.8], [13.19, 7.09, 2.38], [7.7, 3.79, 6.49]], "Pb": [[5.46, 10.45, 6.44], [12.45, 3.31, 6.87], [5.15, 9.86, 2.4], [1.29, 0.11, 3.86], [10.79, 7.88, 5.07], [10.54, 3.6, 11.9], [4.28, 14.09, 7.59], [4.01, 3.8, 10.92], [5.66, 5.05, 0.37], [0.89, 7.12, 5.53], [14.21, 10.91, 1.52]], "Se": [[13.29, 7.78, 0.1], [6.44, 6.43, 9.58], [2.33, 9.09, 1.15], [1.11, 8.88, 10.36], [11.62, 5.36, 10.0], [11.48, 12.37, 0.6], [4.82, 9.43, 10.3], [7.77, 1.36, 6.68], [3.38, 8.86, 4.77], [13.51, 4.12, 13.14], [2.43, 12.25, 2.35], [8.93, 5.78, 0.17], [9.86, 4.89, 6.6], [1.87, 6.96, 11.44], [13.73, 0.83, 0.95], [6.69, 12.37, 8.36], [12.46, 1.61, 10.55], [7.0, 4.1, 4.21], [0.46, 1.32, 6.86], [7.52, 2.46, 1.24], [0.96, 5.88, 2.32], [13.26, 8.96, 3.8], [5.61, 7.43, 13.09], [9.33, 2.14, 9.64], [0.67, 9.72, 6.95], [9.65, 12.75, 5.0], [11.7, 10.66, 6.65], [6.9, 8.89, 0.05], [11.13, 2.19, 4.54], [2.63, 11.75, 9.27], [7.55, 9.76, 4.53], [10.31, 9.15, 0.55], [0.81, 11.65, 13.13], [6.4, 6.98, 6.0], [13.24, 12.88, 3.85], [12.66, 7.01, 7.06], [1.08, 3.45, 10.02], [12.14, 12.04, 10.06], [11.58, 5.66, 3.26], [2.42, 6.16, 7.99], [5.1, 14.27, 0.96], [0.31, 3.99, 5.04], [4.05, 2.38, 5.82], [7.05, 4.03, 11.97], [2.36, 12.52, 5.77], [11.43, 14.3, 7.52], [1.38, 0.37, 8.79], [5.59, 2.21, 8.96], [3.62, 3.48, 2.58], [5.46, 7.03, 2.56], [10.7, 2.46, 0.7], [9.64, 7.94, 8.42], [8.0, 12.1, 1.63], [2.93, 4.65, 13.63], [5.5, 12.82, 4.65], [8.04, 9.9, 10.68], [4.37, 11.49, 13.65], [3.73, 1.13, 11.91], [7.64, 0.12, 11.99]]}}, "density": {"method": "The volume that VASP's r²SCAN+rVV10 gave after the learned potential's quench.", "known_error": "It was about 4% under the measured density in 32 chalcogenide glasses and films.", "g_per_cm3": 5.23}, "thermal_conductivity": {"method": "Calculated by the harmonic theory of Allen and Feldman, in r²SCAN+rVV10 without spin, by our plane-wave PAW DFT code. That relaxed the cell's atoms again at its volume, to 0.003 eV/Å, and found its force constants by perturbation theory, at 420 eV and Γ. They were interpolated to 4×4×4 wavevectors, with the long-ranged forces of the Born charges. A mode's diffusivity sums its couplings to the others by the heat flux, and we gave that sum's delta function a Gaussian's standard deviation of 0.35 meV, which is four spacings of the lower half of the modes. The modes have Bose–Einstein statistics, and the structure is frozen at every temperature. Anharmonicity, the long free paths of sound waves, any electrons' heat and a film's interfaces are left out.", "known_error": "It usually reads low, and it failed its check on changes. For about 35 chalcogenide glasses and films at room temperature, it gave a median of about 0.75 of the measured value, and 0.6 to 1.15 for eight in ten. Most bulk selenides read about 0.7, as did Ge₂Sb₂Te₅, the best-measured film, while one laboratory's films and two Te-rich glasses mostly read high. It followed the changes among bulk Ge–Ga–Se glasses, but among like tellurides it did worse than assuming none. Other temperatures are unchecked, and many such glasses soften or crystallise below 600 K.", "at_300_k_w_per_m_k": 0.15, "along_x_y_and_z_at_300_k_w_per_m_k": [0.151, 0.171, 0.128], "by_temperature_w_per_m_k": {"100 K": 0.135, "150 K": 0.144, "200 K": 0.147, "250 K": 0.149, "300 K": 0.15, "400 K": 0.151, "500 K": 0.151, "600 K": 0.152}}, "dielectric_response": {"method": "Perturbation theory in r²SCAN+rVV10 by our DFT code, on one shifted k-point, with the ions' part from the harmonic modes at Γ. One soft mode can dominate that part in a cell.", "known_error": "These weren't checked against measurements, and defect levels in a quenched cell's gap can inflate them. In 99 chalcogenide cells the electronic constant was a median 6% above that of a method in VASP, and the static one 9%. In this cell, the program warned that the k-points may be too few for this response.", "electronic_dielectric_constant": 9.56, "static_dielectric_constant": 21.6, "mean_born_charges_e": {"As": 2.0, "Ge": 2.52, "Pb": 3.36, "Se": -1.72}}, "run_times": ["r²SCAN+rVV10 relaxation, perturbation theory with a field and Allen–Feldman sums in our DFT code (101 atoms): 3,967 s on 16 vCPUs (AMD EPYC)."]}